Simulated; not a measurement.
{"formula": "Ba2FeUS5", "space_group": "Cmc2_1", "property": "magnetic ordering temperature, exchange couplings and magnons", "method": {"name": "r²SCAN linear response, with a classical Monte Carlo", "program": "The DFT code and UppASD 6.0.2", "known_error": "On insulators it came within a fifth of the measured ordering temperature for 10 of 16 in our first test, but within a quarter for only 3 of 11 in a second, where it gave 0.5 to 5 times the measured one."}, "notes": ["These values belong to the calculated collinear order, which may well not be the real one, and another order would have others.", "The spins are turned slightly, with all the electrons free to relax, and the energy is mapped on E = −Σ J e·e over pairs of unit vectors, so a positive J favours parallel spins.", "The response is on a k-mesh of 45 points, with 372 empty bands and a smearing of 0.05 eV.", "The Curie–Weiss temperature is much rougher than an ordering temperature, and can have the wrong sign where couplings compete.", "For Cr, Mn, Fe and Ni, r²SCAN's couplings are about 1.1 to 1.7 times too strong (judging by Alaei et al., arXiv:2504.15764). Classical spins order too low, which partly hides that in the temperature.", "An element's sites are numbered as they come in the structure.", "The remaining notes are on the crystal's structure and ground state.", "A partly filled 5f shell has several states in r²SCAN, and a calculation can end in one that is up to 0.1 eV per atom above the lowest, with another gap and another ranking of the magnetic orders.", "The ground state's moments on uranium are the spins alone, without the orbital moments that spin–orbit coupling brings. The real moments on uranium, and their order, may be quite different, or they may vanish.", "r²SCAN puts the filled 5f levels of uranium too high and the empty ones too low, so the real gap may be much wider than r²SCAN's.", "r²SCAN+rVV10 can choose the wrong magnetic order, or give one to a crystal that really has none."], "caution": "Some of these results are doubtful; see the notes after them.", "values": {"neel_temperature_K": null}, "structure": {"cell": {"a": 4.152, "b": 17.504, "c": 12.758}, "sites": [["Ba", "4a", 0, 0.1167, 0], ["Ba", "4a", 0, 0.1249, 0.3591], ["Fe", "4a", 0, 0.445, 0.2548], ["U", "4a", 0, 0.1936, 0.6698], ["S", "4a", 0, 0.0391, 0.6682], ["S", "4a", 0, 0.3007, 0.0289], ["S", "4a", 0, 0.3131, 0.312], ["S", "4a", 0, 0.3442, 0.6781], ["S", "4a", 0, 0.5003, 0.4127]], "relaxed_in": "r²SCAN+rVV10", "starting_structure": "a calculated one from the Alexandria database"}, "ground_state": {"method": "r²SCAN+rVV10", "program": "dft", "energy_above_hull_meV_per_atom": 16, "magnetic_order": "antiferromagnetic"}, "notes_on_the_results": {"notes": ["Because of the f moments of U, none of the figures below is given as a value.", "In this calculation it is an insulator. Its spins are Fe 3.89 and U 2.03 μB, with what they induce around them. The moment on S5 (0.11 μB) counts as induced, and not as a spin. Spin–orbit coupling is left out, and the functional describes the f moments of U badly, so what follows may be far from the truth.", "The chief couplings in meV, each with the first atom's number of such neighbours and how their spins lie: Fe–U −21.7 (1 at 3.37 Å, opposed), −1.7 (1 at 3.37 Å, parallel), +1.3 (1 at 6.42 Å, parallel); Fe–Fe −22.1 (2 at 4.15 Å, opposed), −0.8 (4 at 7.85 Å, opposed); U–U +8.8 (2 at 4.15 Å, opposed).", "All of one atom's couplings add up to: Fe +70.2, U +4.78 meV. In such a sum each counts as positive where it favours this order. The model fades them out between 7 and 14 Å, and each sum is of the faded ones, though the chief couplings are given whole. Pairs that the crystal's symmetry relates have different couplings in this order, which no Heisenberg model on a rigid lattice would give. One cause may be that the order strains the cell, so that the pairs' lengths differ from those listed by up to 0.03 Å. The couplings are therefore averaged, and then add up to: Fe +49.5, U −16.0 meV. In the model, parallel spins lie 27 meV per spin above this order, with the structure held.", "Cooled in UppASD, the model ends in a spiral or canted state, 10.0 meV per spin below this order. That gain is 54.4% of the cooled state's energy. In that state the Fe–U pairs at 3.37 Å that are parallel in this order have a mean cosine of −0.30, and the U–U pairs at 4.15 Å that are opposed in this order have a mean cosine of +1.00. That is for the averaged couplings. With those that were calculated, a small turn lowers this order's energy markedly, so a canted state or another order may lie lower.", "In a classical Monte Carlo (UppASD) the cooled state orders at 28 K, against 187 K in mean field. That state isn't the collinear order that was calculated. Couplings from small turns may not hold so far from the calculated order, so they suggest only that turning some spins would lower it. In one direction its order has next to no stiffness, since its layers or chains are hardly coupled or since couplings cancel, and a lone layer or chain of such spins never quite orders. So the Monte Carlo's figure is only an estimate: the temperature at which the order spreads across the finite sample that was simulated, or across one of its layers. Whether and where the real crystal orders would depend on its anisotropy and on quantum fluctuations, which are left out. The Curie–Weiss temperature is −197 K for these classical spins.", "With the same couplings, quantum spins that all had one S would have mean-field and Curie–Weiss temperatures (S + 1)/S times as large as these classical ones. But the model's moments differ in size, and if the real spins do too, no such factor holds.", "The remaining notes are on the crystal's structure and ground state.", "In its magnetic order, a distortion strains the crystal by up to 0.2% and shifts atoms by up to 0.03 Å, which is averaged out in the structure that is given.", "The ground state's band edges weren't searched for again with spin–orbit coupling, so its gap with that may be too wide."]}, "run_times": {"this_property": ["r²SCAN single point (36 atoms, 20 k-points, spin-polarised, light settings): 25 s on 16 vCPUs (AMD EPYC).", "r²SCAN single point with exchange couplings (36 atoms, 45 k-points, spin-polarised): 44 min on 32 vCPUs (Intel Xeon).", "UppASD, classical Heisenberg Monte Carlo temperature scan with the model's ground state (8 spins and 388 couplings per cell, supercells of some thousands of spins): 27 s on 16 vCPUs (Intel Xeon).", "Together these used 24 vCPU-hours."]}}